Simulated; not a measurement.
{"formula": "Ba3ZnON2", "space_group": "P4/mmm", "property": "point defect", "of": {"defect": "La on Ba's site", "site": ["Ba", "2h", 0.5, 0.5, 0.2818]}, "method": {"name": "DD-RSH-CAM supercell at one k-point, with the atoms held where r²SCAN left them after a search in PBEsol, and corrected for its size", "program": "VASP 6.6.1, with our DFT code for the band gap and the permittivities, and pydefect 0.10.1 for the correction", "known_error": "Seventeen donors' levels were 0.19 eV from measured ones on average, but the six deeper than 0.1 eV were 0.4 off and the worst 1.7."}, "notes": ["Charges from +1 to −1 were calculated, in a supercell of 56 atoms whose images lie 11.6 Å apart. There, at one mean-value k-point, away from Γ, VASP relaxed eleven defect structures with PBEsol, and then, with r²SCAN, the best at each charge that the defect held. A relaxation stops, often at its first step in the second functional, once it is predicted to gain under 4 meV more in the first or 8 meV in the second, and that gain is counted. One that runs out of steps may have up to 50 meV left. The size correction (after Kumagai and Oba) uses a static permittivity of 53 to 56 by axis. Of two sites it is on the one that is lowest at a charge of +1, by 0.32 eV in PBEsol. Its other charges were started only there, and on another site its levels may differ.", "Only the nearest neighbours are listed, so longer bonds may be left out."], "caution": "Some of these results are doubtful; see the notes after them.", "structure": {"cell": {"a": 4.107, "c": 9.167}, "sites": [["Ba", "1a", 0, 0, 0], ["Ba", "2h", 0.5, 0.5, 0.2818], ["Zn", "1b", 0, 0, 0.5], ["O", "1c", 0.5, 0.5, 0], ["N", "2g", 0, 0, 0.3011]], "relaxed_in": "r²SCAN", "starting_structure": "a calculated one from the Materials Project"}, "values": {"host_band_gap_eV": 1.77, "stable_charges": [1, 0], "further_charges_may_be_stable": true, "transition_levels": [{"charges": "+1/0", "above_valence_band_eV": 1.77, "below_conduction_band_eV": 0.0, "kind": "shallow donor"}]}, "ground_state": {"method": "r²SCAN", "program": "our DFT code", "energy_above_hull_meV_per_atom": 9, "magnetic_order": "none"}, "notes_on_the_results": {"notes": ["VASP then ran DD-RSH-CAM on two of the defect's structures and on the perfect cell, with the atoms held. Those are the states that were stable in r²SCAN or might become so, with any other spin that lay lowest in PBEsol but that neither of the two could hold, and the hybrid hasn't tested any other charge. The valence-band top is the perfect cell's highest level, moved by r²SCAN's step from its k-point to the true top, and the gap of 1.8 eV is DD-RSH-CAM's by our DFT code. DD-RSH-CAM's share of exact exchange falls from 100% at short range to 17% at long range, which is the inverse of the crystal's electronic permittivity, and is half way between at 0.4 Å.", "As the Fermi level rises through the gap, the defect's charge goes from +1 to 0. (+1/0) is shallow: no deeper state of its electron was found, and a hydrogen-like model with a calculated band mass of 0.57 free-electron masses binds it by under 0.01 eV. No negative state was found to be stable in the gap.", "Counting from the valence-band top, the study from r²SCAN's energies, in HSE06's gap of 1.3 eV, has (+1/0) shallow, under 0.01 eV from the conduction-band bottom by a hydrogen-like model.", "At a charge of +1, it has 1 O at 2.30 Å and 4 N at 2.65 Å, where Ba had 1 O at 2.58 Å and 4 N at 2.91 Å.", "In DD-RSH-CAM some of the charge is in a band at a charge of 0, so that state is left out.", "Where La has a partly filled d or f shell, its levels are less sure, since its structures and spins come from semilocal functionals, and a hybrid too can misplace such a shell. At a charge of −1 the extra electrons spread widely from each of the search's usual starting structures that settled in PBEsol, whose conduction band lies too low. So four distorted starting structures were relaxed again at a k-point where that band lies 0.27 eV higher. None gave a settled structure with those electrons localised in the gap. A DX centre isn't ruled out.", "These further numbers aren't settled. A state at a charge of 0 isn't counted, since some of the charge is in a band. If it is counted, then by DD-RSH-CAM's own states, at +1 and 0, (+1/0) lies 0.06 eV inside the conduction band. The energy of so spread an electron depends on the cell. At its one k-point, the perfect crystal's lowest empty level lies 0.36 eV above the conduction-band bottom, and the electron gains up to 0.29 eV by exchange with itself.", "A shallow level's depth isn't the hybrid's own, since the model takes its mass and permittivity from the study in r²SCAN. In our tests on nine oxides of Zn, Cd or main-group metals, DD-RSH-CAM's gap was always wider than the measured one, by 0.7 eV on average. So this gap may be too wide, and levels may lie nearer one edge or both than is given.", "The remaining notes are on the crystal's structure and ground state.", "At its size, the gap in r²SCAN is typically 20 to 40% too narrow, by our tests, and can be under half the real one."]}, "run_times": {"this_property": ["Our DFT code, r²SCAN DFPT permittivity and Born charges with their ground state (7 atoms, 256 k-points, further k-points of its own for the field's response): 26 s on 16 vCPUs (AMD EPYC).", "Our DFT code, RPA@r²SCAN dielectric matrix at one q-point with its ground state (7 atoms, 4 k-points, 645 empty bands, 150 eV screening cutoff): 11 s on 16 vCPUs (Intel Xeon).", "Our DFT code, DD-RSH-CAM single point (7 atoms, 147 k-points): 44 s on 16 vCPUs (Intel Xeon).", "Our DFT code, DD-RSH-CAM's screened stand-in single point with band energies (7 atoms, 147 k-points, bands at 2 k-points): 76 s on 16 vCPUs (Intel Xeon).", "Our DFT code, r²SCAN single point (7 atoms, 64 k-points): 7 s on 4 vCPUs (Intel Xeon).", "Our DFT code, HSE06 single point with band energies (7 atoms, 147 k-points, bands at 2 k-points): 57 s on 16 vCPUs (Intel Xeon).", "Our DFT code, r²SCAN single point with band energies (7 atoms, 128 k-points, bands at 4 k-points): 9 s on 4 vCPUs (Intel Xeon).", "Our DFT code, r²SCAN DFPT Γ-point phonons, permittivity and Born charges with their ground state (7 atoms, 256 k-points, further k-points of its own for the field's response): 50 s on 16 vCPUs (AMD EPYC).", "Our DFT code, r²SCAN DFPT Γ-point phonons with their ground state (7 atoms, 968 k-points): 51 s on 16 vCPUs (AMD EPYC).", "pydefect, finite-size charge corrections, 11 runs: 2 s each on 4 vCPUs, summing to 22 s.", "Its runs, timed or not, include those on the perfect crystal, and the semilocal search for the defect's structures."]}}